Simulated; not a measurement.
{"formula": "Mg5Se4S", "space_group": "Immm", "property": "point defect", "of": {"defect": "N on Se's site", "site": ["Se", "4j", 0.5, 0, 0.302]}, "method": {"name": "r²SCAN supercell at one k-point, searched from several starting structures in PBEsol, corrected for its size, and set against HSE06's band edges", "program": "VASP 6.6.1, with our DFT code for the band edges and the permittivity, and pydefect 0.10.1 for the correction", "known_error": "Twenty-four acceptors' levels were 0.26 eV from measured ones on average, and mostly too deep, and localised holes were up to 0.8 eV too deep; formation energies were 0.5 eV off for Schottky and Frenkel pairs, nearly all in halides, and a like calculation of neutral oxygen vacancies was 0.8 eV off."}, "notes": ["Aligned by the mean electrostatic potential, HSE06's valence-band top lies 0.33 eV below r²SCAN's, and its conduction-band bottom 0.10 eV below r²SCAN's, whose gap is 2.47 eV with the supercell's settings. Unless it is said below, a deep level stays put while those edges move, so its depth changes by that edge's shift.", "The remaining notes are on the crystal's structure and ground state.", "The gap in r²SCAN is typically 20 to 30% too narrow, by our tests."], "caution": "Some of these results are doubtful; see the notes after them.", "values": {"host_band_gap_eV": 2.69, "stable_charges": [0, -1], "further_charges_may_be_stable": true, "transition_levels": [{"charges": "0/-1", "above_valence_band_eV": 0.18, "below_conduction_band_eV": 2.52, "kind": "hole localised at the defect"}], "formation_energy_with_fermi_level_at_valence_band_top_eV": {"+1": 3.11, "0": 2.38, "-1": 2.56}, "formation_energy_with_fermi_level_in_mid_gap_eV": 1.21, "growth_for_these_energies": {"favours_the_defect": "most", "chemical_potentials_from_elements_at_0_K_eV": {"N": -1.03, "Se": -2.1}, "in_equilibrium_with": ["the phases into which the crystal would decompose, in its place", "N₂ gas at 1000 K and 1 bar", "solid MgSe from the Materials Project", "solid Mg₃N₂ from the Materials Project"]}, "unpaired_electrons": {"0": 1, "-1": 0}, "capture_of_a_carrier": {"charge_before": 0, "captures": "electron", "zero_phonon_line_eV": 2.52, "relaxation_energy_eV": 1.05, "mean_phonon_energy_meV": 29, "huang_rhys_factor": 36.4, "classical_barrier_to_nonradiative_capture_eV": 0.51, "emission_peak_if_radiative_eV": 1.47, "emission_width_at_300_K_eV": 0.58}}, "structure": {"cell": {"a": 3.83, "b": 5.422, "c": 19.167}, "sites": [["Mg", "2a", 0, 0, 0], ["Mg", "4i", 0, 0, 0.2016], ["Mg", "4i", 0, 0, 0.4055], ["Se", "4j", 0.5, 0, 0.0991], ["Se", "4j", 0.5, 0, 0.302], ["S", "2d", 0.5, 0, 0.5]], "relaxed_in": "r²SCAN", "starting_structure": "a calculated one from the Alexandria database"}, "ground_state": {"method": "r²SCAN", "program": "our DFT code", "energy_above_hull_meV_per_atom": 17, "magnetic_order": "none"}, "notes_on_the_results": {"notes": ["Charges from +1 to −1 were calculated, in a supercell of 60 atoms whose images lie 11.5 Å apart. There, at one mean-value k-point, away from Γ, VASP relaxed ten defect structures with PBEsol, and then, with r²SCAN, the best at each charge that the defect held. A relaxation stops, often at its first step in the second functional, once it is predicted to gain under 4 meV more in the first or 8 meV in the second, and that gain is counted. One that runs out of steps may have up to 50 meV left. The size correction (after Kumagai and Oba) uses a static permittivity of 16.7 to 18.6 by axis. Of two sites it is on the one that is lowest at a charge of −1, by 0.00 eV in PBEsol. Its other charges were started only there, and on another site its levels may differ.", "At the level (0/−1) the hole is localised on a single N (one with 6 Mg neighbours). Its energy is taken from the orbital that it empties, in the distorted cell with that orbital filled, since r²SCAN would spread it out, and moves with the valence-band top from r²SCAN to HSE06. It isn't known whether the defect can turn positive, since no starting structure put a second hole into the first one's distortion.", "At a charge of −1, it has 6 Mg at 2.24 Å, where Se had 6 Mg at 2.71 to 2.76 Å. At a charge of 0 the defect has the localised hole. 69% of its orbital is on one N. The N's 6 bonds to Mg, of 2.24 Å, change by between −0.02 and +0.78 Å.", "At a charge of +1 it or the atoms near it can rearrange, but the best such structure that was found misses being stable by 0.72 eV where it comes nearest: it has 6 Mg at 2.13 to 2.31 Å, where Se had 6 Mg at 2.71 to 2.76 Å, and 2 S atoms have moved 0.8 to 0.9 Å off their sites, and two S have formed a bond of 2.16 Å.", "These energies put the crystal 17 meV per atom above its competing phases of other formulas, which is within the functional's error, so it is taken as level with them, which narrows the chemical potentials' range or fixes them.", "At a charge of 0 the defect can capture an electron from the conduction-band bottom, which frees 2.52 eV. The atoms then move, by 4.9 amu^½ Å in mass-weighted distance, and give 1.05 eV to phonons, so the emission peaks at 1.47 eV. Of that relaxation, 0.24 eV is the correction for the cell's size, mostly for the ions' polarisation beyond it. The motion and its forces are only those within the cell. By the forces that set off that motion, the phonons' mean energy is 29 meV, and so the Huang–Rhys factor is 36. That makes the band 0.41 eV wide at half its height in the cold, and 0.58 eV at 300 K. The two states' parabolas cross 0.51 eV up, which is the classical barrier to capture without light. Any error in HSE06's gap passes into these energies. Stiff modes rule the phonons' mean energy, so the Huang–Rhys factor is a lower bound. In our tests in GaN, this method's emission peaks were 0.15 to 0.9 eV too low.", "N₂ is taken as no richer than at 1000 K and 1 bar, and all else is at 0 K. With the Fermi level less than 0.14 eV below the conduction-band bottom its energy is below zero, so it would form until it had pushed the Fermi level back.", "Only the nearest neighbours are listed, so longer bonds may be left out. HSE06 often makes so wide a gap too narrow, by a few tenths of an eV or, in the widest, by over 2 eV, so levels may lie further from one edge or both than is given, and one just inside the true gap may be missed. The edges' error also passes into the formation energies of charged states, and of those with a shallow or localised carrier."]}, "run_times": {"this_property": ["Our DFT code, r²SCAN single point (10 atoms, 48 k-points): 8 s on 4 vCPUs (AMD EPYC).", "Our DFT code, HSE06 single point with band energies (10 atoms, 64 k-points, bands at 1 k-point): 61 s on 16 vCPUs (AMD EPYC).", "Our DFT code, r²SCAN single point with band energies (10 atoms, 144 k-points, bands at 4 k-points): 11 s on 4 vCPUs (AMD EPYC).", "Our DFT code, r²SCAN DFPT Γ-point phonons, permittivity and Born charges with their ground state (10 atoms, 80 k-points, further k-points of its own for the field's response): 34 s on 16 vCPUs (AMD EPYC).", "pydefect, finite-size charge corrections, 16 runs: 2 to 4 s each on 4 vCPUs, summing to 37 s.", "Its runs, timed or not, include those on the perfect crystal, and any on an element, but not those behind its hull of competing phases."]}}